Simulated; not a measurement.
{"formula": "Cs2Cu3SnF12", "space_group": "R-3m", "property": "surface energy and band edges", "of": {"face": "(0 1 -1 8)", "terminations": ["Cs (out of CsF), with F at 0.32 Å, 2 F at 0.43 Å, 2 F at 0.68 Å, 2 Cu at 0.83 Å and 2 F at 1.23 Å beneath it as cut", "2 F, with F (out of CsF) at 0.94 Å and CuSn at 1.33 Å beneath it as cut"]}, "method": {"name": "r²SCAN on a slab", "program": "dft"}, "notes": ["The cut isn't flat, but goes round some atoms.", "The cut breaks 16.6 Cs–F (3.12 to 3.58 Å) and 7.9 Cu–F (1.89 to 2.35 Å) bonds per nm², for the two new faces together.", "The slab's two sides differ, so its energy and stress are their means, and any pair of numbers is in the order of the terminations.", "The slab is bare and stoichiometric. A learned potential (PET-OMat) chose its cut.", "The values leave out spin–orbit coupling.", "The remaining notes are on the crystal's structure and ground state.", "r²SCAN can choose the wrong magnetic order, or give one to a crystal that really has none."], "caution": "Some of these results are doubtful; see the notes after them.", "values": {"mean_surface_energy_J_per_m2": null, "ionisation_energy_eV": null, "electron_affinity_eV": null}, "structure": {"cell": {"a": 7.103, "c": 20.447}, "sites": [["Cs", "6c", 0, 0, 0.3935], ["Cu", "9d", 0.5, 0, 0.5], ["Sn", "3a", 0, 0, 0], ["F", "18h", 0.13, 0.87, 0.1825], ["F", "18h", 0.1335, 0.8665, 0.9462]], "relaxed_in": "r²SCAN", "starting_structure": "a calculated one from the Materials Project", "slab": {"atoms": 144, "thickness_A": 18.9, "surface_cell": {"a": 7.11, "b": 17.75, "gamma": 89.9}}}, "ground_state": {"method": "r²SCAN", "program": "dft", "energy_above_hull_meV_per_atom": 0, "magnetic_order": "ferrimagnetic", "kind_of_order_is_decided_in_this_method": false}, "notes_on_the_results": {"notes": ["As cut, the slab has an electric field inside, from a polar cut or from charge that passes between its sides, and it wasn't relaxed. Another termination of this face needn't have one. Such a field tilts a slab's levels, and makes its energy depend on its thickness. So its figures are unreliable, and none is given as a value.", "The remaining notes are on the crystal's structure and ground state.", "The magnetic order is undecided, since the lowest states are too close to rank with confidence.", "The gap depends on the order: in r²SCAN and on the same k-points, another state, with opposed spins and no net moment, has a gap that is 0.19 eV wider.", "A non-collinear magnetic order, of which none was calculated, is likely to be lower.", "In its magnetic order, a distortion shifts atoms by up to 0.02 Å, which is averaged out in the structure that is given.", "Without a U, the gap in r²SCAN of a compound with moments on an open d shell can be several times too narrow."], "on_the_method": {"known_error": "None applies, since it gives no value."}}, "run_times": {"this_property": ["The learned potential PET-OMat, first guess at the structure, which DFT may not use (18 atoms): 7 s on 4 vCPUs (Intel Xeon).", "The learned potential PET-OMat, screening and relaxations of candidate slabs, 3 runs (at most 96 atoms): from 99 s (1 face) to 9.4 min (12 faces) on 16 vCPUs, summing to 13 min.", "r²SCAN single point, 12 runs (spin-polarised): from 15 s (18 atoms, 80 k-points) to 8.8 min (144 atoms, 6 k-points, cell with vacuum) on 16 vCPUs, summing to 29 min.", "r²SCAN single point, 2 runs (18 atoms, spin-polarised): 22 s (36 k-points) and 29 s (48 k-points) on 4 vCPUs (AMD EPYC).", "r²SCAN single point, 4 runs (spin-polarised, cell with vacuum): from 8.9 min (108 atoms, 40 k-points) to 41 min (144 atoms, 32 k-points) on 32 vCPUs, summing to 87 min.", "r²SCAN relaxation in a fixed cell, 2 runs (spin-polarised, cell with vacuum, 5 steps): 38 s (36 atoms, 9 k-points) and 1.7 min (54 atoms, 16 k-points) on 16 vCPUs.", "r²SCAN single point with band energies (54 atoms, 16 k-points, bands at 13 k-points, spin-polarised, cell with vacuum): 1.8 min on 16 vCPUs (AMD EPYC).", "r²SCAN single point with band energies (18 atoms, 3×3×3 k-mesh, bands at 1 k-point, spin-polarised): 14 s on 4 vCPUs (AMD EPYC).", "HSE06 single point with band energies (18 atoms, 3×3×3 k-mesh, bands at 1 k-point, spin-polarised): 39 s on 16 vCPUs (AMD EPYC).", "HSE06 single point (36 atoms, 9 k-points, spin-polarised, cell with vacuum): 3.1 min on 16 vCPUs (Intel Xeon).", "Together these used 60 vCPU-hours.", "These runs were for 5 cuts of its faces together."]}}